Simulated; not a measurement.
{"formula": "Na2AgUCl8", "space_group": "P2/m", "property": "magnetic ground state among collinear orders", "method": {"name": "r²SCAN+U (U = 1 eV on uranium)", "program": "dft", "known_error": "On oxides and halides of Ce and uranium we have tested it on only two measured magnets, which are too few to give its error."}, "notes": ["The moments are spins alone, and a site's is that within a sphere whose radius is about 0.4 of its atom's shortest bond.", "A label such as Cl2 counts that element's sites, in the structure's order.", "The values with spin–orbit coupling rest on a further run, with no atom moved and the spins started along c. All the others leave it out. A small change in an actinide's spin doesn't show that the coupling matters little.", "The moments on uranium are the spins alone, without the orbital moment, which opposes the spin and is usually as large or larger. The real moments on uranium, and their order, may be quite different, or they may vanish.", "In our tests on UO₂, CeO₂ and CeF₃, the gap in r²SCAN+U was about 1 to 3 eV too narrow (against the measured gaps in Chen and Kaltsoyannis, J. Phys. Chem. C 126, 11426, 2022; Lukens et al., Chemical Science, 2023; and Itoh et al., Journal of Luminescence, 2009).", "With spin–orbit coupling a gap in r²SCAN+U is usually too narrow, so it needn't be nearer the real one than the gap without."], "caution": "Some of these results are doubtful; see the notes after them.", "values": {"magnetic_order": "antiferromagnetic", "kind_of_order_is_decided_in_this_method": false, "net_moment_μB_per_formula_unit": 0.0, "site_moments_μB": {"U": [1.15, -1.15], "Cl2": [0.03, -0.03], "Cl3": [0.04, -0.04]}, "with_spin_orbit": {"sizes_of_spin_moments_μB": {"U": 1.05}}, "without_it_on_the_same_k_points": {"sizes_of_spin_moments_μB": {"U": 1.15}}, "list_of_orders": [{"order": "the ground state's order (spins opposed in all of the U–U pairs at 6.14 Å, none at 6.41 Å and all at 8.72 Å)", "energy_meV_per_magnetic_atom": -0.5}, {"order": "spins opposed in all of the U–U pairs at 6.14 Å, none at 6.41 Å and none at 8.72 Å", "energy_meV_per_magnetic_atom": -0.5}, {"order": "spins opposed in none of the U–U pairs at 6.14 Å, all at 6.41 Å and all at 8.72 Å", "energy_meV_per_magnetic_atom": -0.5}, {"order": "spins opposed in none of the U–U pairs at 6.14 Å, all at 6.41 Å and none at 8.72 Å", "energy_meV_per_magnetic_atom": -0.5}, {"order": "parallel spins", "energy_meV_per_magnetic_atom": 0}]}, "structure": {"cell": {"a": 6.14, "b": 8.716, "c": 6.413, "beta": 94.83}, "sites": [["Na", "2i", 0, 0.2227, 0], ["Ag", "1g", 0.5, 0, 0.5], ["U", "1h", 0.5, 0.5, 0.5], ["Cl", "2m", 0.2329, 0, 0.2015], ["Cl", "2n", 0.2321, 0.5, 0.1721], ["Cl", "4o", 0.2787, 0.2925, 0.66]], "relaxed_in": "r²SCAN+U (U = 1 eV on uranium)", "starting_structure": "a calculated one from the Alexandria database"}, "ground_state": {"method": "r²SCAN+U", "program": "dft", "energy_above_hull_meV_per_atom": 47}, "notes_on_the_results": {"notes": ["By their coarse meshes of k-points, the list's energies can be several meV off.", "The lowest orders that were compared lie within 1 meV per magnetic atom of each other, so in this method the crystal would order only below about 10 K, if at all, unless other pairs of spins couple more strongly.", "The magnetic order is undecided, since the lowest states are too close to rank with confidence. One of them has a net moment of 1.0 μB per formula unit, and the values are for another. Spins are opposed in all of the U–U pairs at 6.14 Å and in none at 6.41 Å. The spins form alternating (110) layers, 5.0 Å apart. With its spins parallel, the net moment is 1.00 μB per formula unit, which counts the spin outside the spheres too.", "This is the lowest state found from nine collinear starts. The list's distances and energies, per U, are from rougher runs with fewer k-points, on the structure relaxed from parallel spins. With the full k-points, and relaxed only where that promised a gain, this state lies 0.5 meV per U below parallel spins. Relaxing this order promised next to no gain, so its structure is the one to which the parallel start relaxed. The gap depends on the order: in r²SCAN+U and on the same k-points, another state, with a net moment of 1.0 μB per formula unit, has a gap that is 0.09 eV narrower. The list leaves out further states, from −0.2 up.", "The electrons with a U may settle in several states, and this is the lowest that a search found in this cell."]}}